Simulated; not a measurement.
{"formula": "ZnAlON", "space_group": "Pmc2_1", "property": "relaxed structure and formation energy", "method": {"name": "r²SCAN", "program": "dft", "known_error": "On compounds other than oxides and halides in our tests, it missed measured formation enthalpies by 0.06 eV per atom and volumes by 1.6% on average. Its competing phases and elements may have used any of our builds. Put on one zero, their energies agreed within 0.13 meV per atom in nine of ten, but about one magnetic run in fifty ended in another state."}, "notes": ["A learned potential took the relaxation's first steps, and DFT finished it. No distortion of lower symmetry was looked for, except any that an order of spins or orbitals brings, so the crystal may be unstable against one.", "The hull is built from a list of measured and predicted phases of these elements, in the same method. Most of those were relaxed by a learned potential and then loosely by DFT, which in a few left the potential's cell as it was.", "The formation energy is relative to hcp Zn, fcc Al, O₂ molecules and N₂ molecules.", "Our list of phases has no other structure of this formula, so none was compared.", "The gap of an oxide of Zn, Cd, In or tetravalent Sn in r²SCAN is often half the real one."], "values": {"formation_energy_eV_per_atom": -1.695, "energy_above_hull_meV_per_atom": 0, "cohesive_energy_eV_per_atom": 4.87, "band_gap_eV": 2.48, "gap_is_direct": false, "least_direct_gap_eV": 2.9, "density_g_per_cm3": 4.61, "volume_Å3_per_atom": 11.02, "magnetic_order": "none", "dimensions_of_bonding": 3, "is_polar": true, "nearest_neighbours_Å": {"Al–O": 1.82, "Al–N": 1.84, "Zn–N": 1.97}, "neighbours": {"Zn": "2 N at 1.97 Å and 2 O at 2.11 Å [ZnN₂O₂ tetrahedron, angles 97 to 115°]", "Al": "2 O at 1.82 and 1.83 Å and 2 N at 1.84 Å [AlO₂N₂ tetrahedron, angles 107 to 117°]", "O": "2 Al at 1.82 and 1.83 Å (118° apart) and 2 Zn at 2.11 Å", "N": "2 Al at 1.84 Å and 2 Zn at 1.97 Å"}, "shortest_distances_of_other_pairs_Å": {"Zn–Zn": 3.04, "Zn–Al": 3.11, "Al–Al": 3.12}, "lowest_mixture_of_other_formulas": [{"formula": "ZnAl2O4", "space_group": "Fd-3m", "share_of_atoms": 0.438, "formation_energy_eV_per_atom": -2.897, "structure_is_from": "the Materials Project"}, {"formula": "Zn3N2", "space_group": "Ia-3", "share_of_atoms": 0.312, "formation_energy_eV_per_atom": -0.029, "structure_is_from": "the Materials Project"}, {"formula": "AlN", "space_group": "P6_3mc", "share_of_atoms": 0.25, "formation_energy_eV_per_atom": -1.631, "structure_is_from": "the Materials Project"}], "energy_above_that_mixture_meV_per_atom": -10}, "structure": {"cell": {"a": 3.146, "b": 5.514, "c": 5.084}, "sites": [["Zn", "2a", 0, 0.1504, 0], ["Al", "2b", 0.5, 0.3352, 0.4872], ["O", "2b", 0.5, 0.3609, 0.8456], ["N", "2a", 0, 0.1899, 0.3849]], "relaxed_in": "r²SCAN", "before_relaxation": {"source": "a calculated one from the Open Quantum Materials Database", "space_group": "Pmc2_1", "cell": {"a": 3.151, "b": 5.513, "c": 5.109}, "sites": [["Zn", "2a", 0, 0.1513, 0], ["Al", "2b", 0.5, 0.3348, 0.4864], ["O", "2b", 0.5, 0.3611, 0.8437], ["N", "2a", 0, 0.1902, 0.3841]]}}, "notes_on_the_results": {"notes": ["Through its 2 O and 2 N, Zn shares corners with 4 Zn (Zn–N/O–Zn 97 to 101°) and 8 Al. Through its 2 O and 2 N, Al shares corners with 8 Zn and 4 Al (Al–O/N–Al 117 to 118°).", "The relaxed crystal is itself among the listed phases, one from OQMD.", "No moments survive from a start with parallel spins.", "The band gap is indirect, from the zone-boundary point k = (0.5, 0.5, 0) to Γ. The least direct gap lies at Γ. Here k is in the reciprocal axes of the conventional cell."]}, "run_times": {"relaxation_and_ground_state": ["The learned potential PET-MAD, first guess at the structure, which DFT may not use (8 atoms): 15 s on 4 vCPUs (AMD EPYC).", "r²SCAN single point, 2 runs (8 atoms): 11 s (108 k-points, spin-polarised) and 11 s (450 k-points) on 4 vCPUs (Intel Xeon).", "r²SCAN relaxation (8 atoms, 108 k-points, 5 steps): 9 s on 4 vCPUs (Intel Xeon 6975P-C).", "r²SCAN single point with band energies, 2 runs (8 atoms, 108 k-points): 5 s (bands at 18 k-points) and 9 s (bands at 138 k-points) on 4 vCPUs (AMD EPYC).", "Together these used 4.0 vCPU-minutes."]}}